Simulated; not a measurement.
{"material": "amorphous SiO₂/largely crystalline HfO₂ with an oxide layer of 75% Sm and 25% Zr", "family": "dipole layers between amorphous silica and largely crystalline hafnia", "design": {"dopant": "Zr", "codopant": "Sm", "share": 75}, "added_cations_1e14_per_cm2": {"Sm": 5.44, "Zr": 1.81}, "method": "Learned potentials made this structure. NEP89 quenched the two films, and PET-MAD relaxed them, and then, with every mass set to 25 u, melted the middle of the stack at 5000 K, held it at 3200 K for 4.5 ps, cooled it to 1400 K in 9 ps and then to 100 K, and relaxed it. r²SCAN in our DFT code at 500 eV (PAW, Γ point, dipole correction) then relaxed it for up to 12 steps, towards 0.12 eV/Å. Atoms tagged 0 stayed where the potentials put them, and those tagged 2 moved as one body. The undoped stacks' and crystalline oxides' values were calculated beforehand in our DFT code, with the same PAW files. A threshold shift is the vacuum step of a blank, which is the same stack with a layer of HfO₂, less this stack's. The learned potential is poor for open 4f shells, so it melted Y in place of Sm, and only the DFT relaxation tells the two apart. There Sm is trivalent, with its 4f electrons held in the core, so their levels are left out of the gap.", "check_against_measurements": "This method missed its check: for six elements, differences between mean shifts were 0.32 V off, where 0.25 was allowed and predicting no change gives 0.44. That supports a large change's direction, and not its size. The other quantities are unchecked. No measured shift was compared for Sm. No measured shift was compared for Zr.", "limits": "There is no silicon channel, gate metal or fixed charge, and the layer was put at the interface by hand. The potentials have no explicit long-range electrostatics. PET-MAD's energies favour large dipoles more than r²SCAN's do, so it probably exaggerates differences between layers. The slab's free faces can set its gap. The melt's height is fixed by an assumed volume for each oxide, which the added thickness mostly repeats.", "note": "This is one small glass. Its step scatters from glass to glass by 0.6 to 1.2 V, depending on the layer, so only the mean of many is a prediction. A state's shares are as our DFT code divides it among the atoms, and another division would give other shares.", "caution": "Some of these results are doubtful; see the notes after them.", "zero_of_the_shifts": "The blank only adds HfO₂ to HfO₂, which should shift nothing, yet its vacuum step lies 0.26 ± 0.05 V from that of the stack with no layer, for an unknown cause. So the zero of these shifts is unsure by about that much, and those from the blank were mostly more negative than the measured ones.", "threshold_shift_of_all_cells_V": {"mean": -0.406, "standard_error": 0.067, "cells": 128, "mean_from_the_stack_with_no_layer": -0.142}, "r2SCAN": {"vacuum_step_hafnia_less_silica_eV": -0.957, "slab_gap_eV": 4.265, "highest_filled_state_shares": {"O": 0.95, "Si": 0.04, "Hf": 0.0, "Sm": 0.01, "Zr": 0.0}, "lowest_empty_state_shares": {"O": 0.39, "Si": 0.0, "Hf": 0.61, "Sm": 0.0, "Zr": 0.0}, "threshold_shift_V": -0.593, "largest_force_left_eV_per_angstrom": 0.089, "dopants": {"Sm": {"effective_coordination_number": 6.4, "oxygen_bond_angstrom": 2.388, "share_of_its_oxygens_on_Si": 0.5, "share_of_its_oxygens_on_Hf": 0.5}, "Zr": {"effective_coordination_number": 5.05, "oxygen_bond_angstrom": 2.075, "share_of_its_oxygens_on_Si": 0.36, "share_of_its_oxygens_on_Hf": 0.55}}, "Si_O_Si_bridges": 41, "oxygens_on_one_Si": 14, "O_O_bonds": 0}, "structure_from_the_learned_potentials": {"cell_angstrom": [10.5, 10.5, 29.0], "elements": "O O Si O O O O O O O Si O O O Si Si O O Si Si O O Si Si O O Si O Si Si O Si Si Si Si Si O Si Si O Si O Si O O O O O Si O O O O O O Si O O O O O O O Si O O Si O O O O O Hf O O Hf O O O O O Hf Hf Hf O Hf O O O O Hf O O O Hf O O Hf Hf O O O O O O O Hf O O O Hf Hf Hf O O O O O O O O Hf O O O Hf Hf Hf O Hf O Hf O O Hf O O O O Hf Hf Hf O O O O O O Sm Sm O Sm O Sm O Zr O O O Sm O Sm Zr O O", "tags": "010111010010110100001001011111000111000000000101000011110111110111111000211212212211112222212211112211211212211121122121221121121222211211221221111111111111111111111", "positions_angstrom": [[8.918, 8.432, 8.368], [3.092, 0.356, 12.414], [9.775, 1.052, 7.134], [8.069, 10.278, 10.063], [10.244, 8.619, 10.399], [7.509, 2.374, 10.473], [4.837, 8.443, 7.966], [10.068, 7.726, 12.793], [6.283, 1.078, 8.582], [0.777, 1.049, 6.547], [7.484, 5.014, 12.824], [5.702, 6.305, 5.538], [0.957, 0.322, 10.93], [4.925, 6.687, 9.978], [7.134, 6.383, 6.41], [2.376, 10.063, 11.231], [3.78, 4.45, 5.283], [2.109, 9.531, 5.422], [1.842, 8.138, 6.264], [5.511, 2.351, 7.936], [7.76, 7.908, 10.896], [2.535, 3.349, 7.236], [4.111, 5.93, 5.934], [8.714, 3.432, 10.434], [6.579, 3.515, 7.714], [2.13, 4.595, 16.685], [0.432, 1.465, 9.932], [1.92, 8.606, 11.93], [5.368, 9.734, 15.256], [8.692, 8.765, 9.914], [4.159, 5.885, 7.557], [8.142, 3.76, 7.436], [2.794, 3.078, 8.806], [1.45, 4.332, 13.767], [2.049, 5.08, 11.097], [0.53, 7.788, 11.513], [8.94, 2.442, 6.835], [2.239, 0.499, 6.12], [9.228, 8.556, 6.778], [8.087, 7.658, 6.008], [5.133, 6.892, 8.401], [8.111, 5.044, 6.41], [3.501, 2.99, 5.972], [4.367, 2.756, 9.005], [4.866, 2.257, 6.462], [10.121, 2.657, 10.663], [2.849, 6.98, 5.615], [8.475, 4.491, 11.646], [3.508, 9.333, 8.296], [3.264, 0.193, 7.402], [6.653, 6.576, 7.952], [2.259, 8.384, 7.832], [5.999, 0.604, 11.423], [1.122, 6.392, 10.911], [1.304, 4.106, 12.151], [6.156, 0.924, 13.035], [0.204, 7.961, 6.32], [2.367, 4.386, 9.684], [6.983, 3.99, 13.957], [6.002, 5.379, 12.128], [4.725, 7.63, 12.557], [1.744, 5.937, 13.936], [8.663, 4.085, 8.946], [6.937, 0.915, 10.111], [3.272, 9.723, 9.878], [8.046, 6.31, 13.617], [4.833, 6.404, 11.559], [1.829, 1.915, 9.276], [0.113, 4.137, 14.66], [9.102, 10.183, 6.525], [2.8, 1.732, 5.19], [9.939, 0.973, 8.754], [0.011, 7.792, 23.384], [1.051, 8.339, 15.265], [8.876, 4.814, 20.032], [7.011, 2.544, 23.386], [1.723, 5.09, 20.181], [1.764, 3.838, 23.758], [3.511, 1.069, 21.997], [1.461, 7.671, 19.384], [0.009, 9.044, 21.8], [3.511, 2.543, 23.384], [3.674, 3.376, 17.223], [10.21, 8.697, 19.68], [7.018, 9.465, 18.213], [6.738, 8.373, 19.889], [8.761, 1.399, 23.81], [3.511, 6.32, 21.998], [7.012, 6.319, 21.998], [8.76, 9.088, 23.758], [8.761, 5.207, 22.286], [9.767, 2.328, 18.812], [0.012, 6.322, 21.994], [1.76, 1.397, 23.808], [2.28, 0.956, 18.437], [5.403, 10.1, 20.144], [3.68, 9.952, 18.131], [0.154, 3.793, 19.792], [3.511, 7.793, 23.385], [5.261, 1.397, 23.81], [1.804, 10.243, 20.046], [5.941, 8.345, 15.921], [0.01, 1.07, 21.998], [0.994, 0.704, 14.503], [6.05, 9.865, 13.747], [5.262, 6.647, 23.81], [3.324, 8.637, 19.581], [7.01, 9.043, 21.802], [0.01, 3.794, 21.804], [8.498, 3.897, 16.806], [5.509, 0.544, 18.319], [8.801, 0.757, 18.247], [7.012, 7.792, 23.385], [8.957, 10.283, 20.114], [9.189, 6.707, 16.69], [5.257, 3.838, 23.759], [8.758, 3.839, 23.76], [4.068, 5.094, 18.306], [7.011, 1.07, 21.998], [6.848, 6.61, 17.77], [8.763, 6.647, 23.81], [5.261, 10.457, 22.285], [5.788, 0.483, 16.2], [4.196, 2.0, 18.644], [3.511, 3.793, 21.8], [2.077, 5.819, 18.349], [8.543, 5.36, 18.077], [1.76, 10.457, 22.283], [5.014, 7.489, 19.753], [5.261, 5.207, 22.286], [5.26, 9.087, 23.758], [8.76, 10.458, 22.285], [7.011, 3.792, 21.802], [3.268, 7.425, 17.697], [0.004, 9.995, 15.706], [1.759, 9.088, 23.756], [0.73, 0.499, 17.358], [8.634, 7.529, 19.654], [3.511, 9.042, 21.801], [0.011, 2.543, 23.386], [7.923, 8.238, 16.78], [1.76, 5.208, 22.286], [1.76, 6.647, 23.81], [4.339, 6.204, 15.157], [7.561, 1.383, 13.61], [2.698, 3.323, 14.134], [4.965, 1.858, 13.686], [9.051, 1.134, 16.232], [7.748, 8.347, 12.969], [10.199, 6.613, 14.707], [0.103, 5.029, 18.112], [0.238, 3.065, 16.65], [9.551, 9.231, 17.692], [3.004, 7.755, 14.063], [7.089, 1.72, 18.169], [4.89, 6.499, 17.033], [2.835, 1.725, 16.356], [5.25, 3.672, 16.08], [1.724, 2.882, 18.627], [7.248, 2.4, 15.599], [3.516, 5.419, 11.803], [4.779, 4.27, 14.006], [2.909, 1.16, 14.298], [8.755, 8.869, 15.053], [3.77, 9.732, 14.969]]}, "structure_after_r2SCAN": {"cell_angstrom": [10.5, 10.5, 29.0], "elements": "O O Si O O O O O O O Si O O O Si Si O O Si Si O O Si Si O O Si O Si Si O Si Si Si Si Si O Si Si O Si O Si O O O O O Si O O O O O O Si O O O O O O O Si O O Si O O O O O Hf O O Hf O O O O O Hf Hf Hf O Hf O O O O Hf O O O Hf O O Hf Hf O O O O O O O Hf O O O Hf Hf Hf O O O O O O O O Hf O O O Hf Hf Hf O Hf O Hf O O Hf O O O O Hf Hf Hf O O O O O O Sm Sm O Sm O Sm O Zr O O O Sm O Sm Zr O O", "tags": "010111010010110100001001011111000111000000000101000011110111110111111000211212212211112222212211112211211212211121122121221121121222211211221221111111111111111111111", "positions_angstrom": [[8.918, 8.432, 8.368], [3.157, 0.145, 12.396], [9.775, 1.052, 7.134], [8.04, 10.236, 10.086], [10.213, 8.623, 10.394], [7.499, 2.335, 10.468], [4.837, 8.443, 7.966], [10.029, 7.508, 12.689], [6.283, 1.078, 8.582], [0.777, 1.049, 6.547], [7.435, 4.792, 12.763], [5.702, 6.305, 5.538], [0.988, 0.282, 10.923], [4.928, 6.637, 9.956], [7.134, 6.383, 6.41], [2.368, 9.957, 11.205], [3.78, 4.45, 5.283], [2.109, 9.531, 5.422], [1.842, 8.138, 6.264], [5.511, 2.351, 7.936], [7.724, 7.786, 10.772], [2.535, 3.349, 7.236], [4.111, 5.93, 5.934], [8.72, 3.373, 10.407], [6.579, 3.515, 7.714], [2.311, 4.209, 16.574], [0.441, 1.43, 9.939], [1.895, 8.486, 11.836], [5.391, 9.468, 15.206], [8.661, 8.729, 9.903], [4.159, 5.885, 7.557], [8.142, 3.76, 7.436], [2.794, 3.078, 8.806], [1.439, 4.015, 13.614], [2.078, 5.087, 11.031], [0.483, 7.695, 11.436], [8.94, 2.442, 6.835], [2.239, 0.499, 6.12], [9.228, 8.556, 6.778], [8.087, 7.658, 6.008], [5.133, 6.892, 8.401], [8.111, 5.044, 6.41], [3.501, 2.99, 5.972], [4.367, 2.756, 9.005], [4.866, 2.257, 6.462], [10.109, 2.593, 10.677], [2.849, 6.98, 5.615], [8.52, 4.421, 11.624], [3.508, 9.333, 8.296], [3.264, 0.193, 7.402], [6.653, 6.576, 7.952], [2.259, 8.384, 7.832], [5.928, 0.563, 11.372], [1.068, 6.314, 10.797], [1.406, 3.976, 11.982], [6.152, 0.76, 12.99], [0.204, 7.961, 6.32], [2.472, 4.438, 9.626], [6.942, 3.709, 13.828], [5.976, 5.095, 11.973], [5.118, 7.492, 12.534], [1.805, 5.574, 13.926], [8.663, 4.085, 8.946], [6.917, 0.882, 10.105], [3.282, 9.685, 9.867], [7.934, 6.069, 13.609], [4.944, 6.296, 11.511], [1.825, 1.938, 9.304], [0.078, 3.785, 14.437], [9.102, 10.183, 6.525], [2.8, 1.732, 5.19], [9.939, 0.973, 8.754], [0.122, 7.251, 23.219], [1.106, 8.044, 15.117], [8.973, 4.36, 19.897], [7.122, 2.003, 23.222], [1.804, 4.635, 20.037], [1.875, 3.296, 23.593], [3.622, 0.528, 21.832], [1.582, 7.243, 19.234], [0.12, 8.503, 21.636], [3.622, 2.002, 23.219], [3.776, 3.001, 17.301], [10.343, 8.269, 19.503], [7.128, 9.086, 18.101], [6.859, 7.875, 19.715], [8.872, 0.858, 23.646], [3.622, 5.779, 21.834], [7.123, 5.778, 21.833], [8.87, 8.546, 23.594], [8.872, 4.666, 22.121], [9.903, 1.878, 18.65], [0.123, 5.78, 21.83], [1.871, 0.856, 23.644], [2.386, 0.511, 18.336], [5.476, 9.561, 20.006], [3.8, 9.54, 17.989], [0.249, 3.358, 19.631], [3.622, 7.252, 23.221], [5.372, 0.856, 23.645], [1.886, 9.761, 19.888], [6.061, 8.077, 15.731], [0.121, 0.529, 21.833], [1.002, 0.521, 14.503], [5.981, 9.733, 13.686], [5.373, 6.106, 23.646], [3.486, 8.176, 19.408], [7.121, 8.502, 21.637], [0.121, 3.253, 21.639], [8.586, 3.572, 16.698], [5.609, 0.14, 18.269], [8.849, 0.353, 18.161], [7.123, 7.251, 23.22], [9.059, 9.809, 19.976], [9.278, 6.387, 16.602], [5.368, 3.297, 23.594], [8.868, 3.298, 23.596], [4.101, 4.689, 18.384], [7.122, 0.529, 21.834], [6.924, 6.254, 17.642], [8.874, 6.106, 23.646], [5.372, 9.916, 22.121], [5.821, 0.192, 16.175], [4.293, 1.558, 18.643], [3.622, 3.252, 21.636], [2.156, 5.43, 18.238], [8.67, 5.02, 17.979], [1.871, 9.916, 22.118], [5.14, 6.997, 19.616], [5.372, 4.666, 22.121], [5.371, 8.546, 23.594], [8.87, 9.917, 22.12], [7.122, 3.251, 21.638], [3.418, 6.966, 17.558], [0.037, 9.657, 15.594], [1.87, 8.547, 23.592], [0.883, 0.1, 17.196], [8.779, 7.066, 19.433], [3.622, 8.501, 21.636], [0.122, 2.002, 23.222], [7.983, 7.893, 16.642], [1.871, 4.666, 22.121], [1.871, 6.106, 23.646], [4.433, 5.998, 15.019], [7.616, 1.12, 13.476], [2.627, 2.956, 13.972], [5.013, 1.661, 13.763], [9.093, 0.753, 16.156], [7.542, 8.144, 12.913], [10.169, 6.263, 14.553], [0.206, 4.626, 17.972], [0.37, 2.572, 16.435], [9.652, 8.877, 17.538], [3.048, 7.49, 13.96], [7.162, 1.352, 18.149], [5.006, 5.908, 16.919], [2.985, 1.415, 16.287], [5.294, 3.707, 16.163], [1.858, 2.455, 18.512], [7.275, 2.114, 15.535], [3.474, 5.577, 11.819], [4.69, 4.051, 13.918], [2.935, 0.875, 14.288], [8.804, 8.571, 14.953], [3.789, 9.464, 14.962]]}, "notes_on_the_results": {"known_limit": "Where our DFT code holds a lanthanide's 4f shell in the core, it uses pslibrary's PAW files with an added f projector. That projector was set by agreement with VASP, so a repeat in VASP isn't wholly independent. "}, "run_times": ["melt and quench of 2 cells with the learned potential PET-MAD, 64 runs (165 atoms): 2,221 to 6,675 s each on 4 vCPUs (AMD EPYC, Intel Xeon).", "r²SCAN relaxation in our DFT code, 128 runs (165 atoms): 161 to 1,222 s each on 16 vCPUs (AMD EPYC, Intel Xeon).", "HSE06 single point in our DFT code, 4 runs (165 atoms): 526 to 1,057 s each on 16 vCPUs (AMD EPYC, Intel Xeon)."]}